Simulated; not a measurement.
{"formula": "Sr2Al3Sn", "space_group": "R-3m", "property": "orbital make-up of the electronic states", "method": {"name": "r²SCAN, with Löwdin's projections of the states", "program": "our DFT code", "known_error": "In our tests on 61 crystals, our DFT code and VASP agreed within 0.05 eV on a centre and 1 point on a share nine times in ten, but another choice of orbitals often changes a share by 10 to 60% of itself, and typically moves a centre by 0.1 eV, or by 0.3 for an early metal's d and 0.7 for a metal's p."}, "notes": ["Our DFT code projects the states on free atoms' orbitals, made orthogonal by Löwdin's method, and our own script averages over energy, so counts and shares are approximate.", "A shell's centre is the mean energy of the middle 80% of its filled states, over all its element's atoms, and its marks are the means around their 10% and 90% points. Its count includes its share of the bonds, so a formally empty shell has one too.", "Energies are from the Fermi level, and states are counted down to −17 eV. A shell may have gaps between its marks, so its centre is a mean and needn't be a level. Weight in a distant band can pull a mark far out, and the centre too.", "Densities of states are of both spins, and are converged to about 5%, except beside narrow peaks and in dips. Those at the Fermi level are averaged over about 0.1 eV, so beside a steep edge they take in its tail.", "The rest of the states lies in shells that aren't named, such as most elements' outer s, or in no orbital, as between the atoms. Most metals' empty p shells aren't projected on, so their neighbours' counts and shares take in part of that weight.", "The empty d shell of Sr is projected on for the shares, and not for the counts.", "The d shell of Sr is wide enough to take in part of the neighbours' states, so its weight at the Fermi level can be too high.", "These states are calculated without spin–orbit coupling, which would split Sn 5p."], "structure": {"cell": {"a": 5.795, "c": 15.315}, "sites": [["Sr", "6c", 0, 0, 0.3775], ["Al", "9d", 0.5, 0, 0.5], ["Sn", "3a", 0, 0, 0]], "relaxed_in": "r²SCAN", "starting_structure": "a calculated one from the Alexandria database"}, "values": {"filled_shells": {"Al 3p": {"electrons_per_atom": 2.4, "centre_eV": -2.72, "lower_mark_eV": -6.9, "upper_mark_eV": -0.6}, "Sn 5s": {"electrons_per_atom": 1.5, "centre_eV": -7.25, "lower_mark_eV": -9.1, "upper_mark_eV": -2.9}, "Sn 5p": {"electrons_per_atom": 3.3, "centre_eV": -2.51, "lower_mark_eV": -5.9, "upper_mark_eV": -0.6}}, "states_at_the_fermi_level_per_eV_per_atom": 0.43, "mean_states_per_eV_per_atom_in_ranges_from_the_fermi_level": {"−1.5 to 0 eV": 0.47, "−0.3 to 0 eV": 0.38, "0 to 0.3 eV": 0.39, "0 to 1.5 eV": 0.38}, "shares_at_the_fermi_level_percent": {"Al 3p": 41, "Sr 4d": 30, "Sn 5p": 13, "Sn 5s": 1, "the rest": 15}, "states_at_the_fermi_level_per_eV_per_atom_of_its_element": {"Sr 4d": 0.38, "Al 3p": 0.35, "Sn 5s": 0.02, "Sn 5p": 0.33}}, "ground_state": {"method": "r²SCAN", "program": "our DFT code", "energy_above_hull_meV_per_atom": 100, "magnetic_order": "none"}, "notes_on_the_results": {"notes": ["Within 1.5 eV of the Fermi level the density of states, per eV and atom and averaged over about 0.1 eV, is highest (0.60) at the lower end of that range. Within 1.5 eV of the Fermi level it is lowest (0.29) at +0.80 eV."]}, "run_times": {"this_property": ["Our DFT code, r²SCAN single point with density of states, 2 runs (6 atoms, 8×8×8 k-mesh, 14×14×14 k-mesh for the density of states): 10 to 14 s each on 16 vCPUs (AMD EPYC).", "Of these, the runs added for the analysis of the shells (methods run: r²SCAN) used 2.7 vCPU-minutes.", "Of these, the runs added for the analysis of the Fermi level (methods run: r²SCAN) used 3.7 vCPU-minutes.", "A calculation may also rest on runs that weren't added for it."]}}